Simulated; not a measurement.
{"formula": "GdTiGe", "space_group": "I4/mmm", "property": "plasma frequency and Fermi velocity", "method": {"name": "r²SCAN", "program": "The DFT code and BoltzTraP2 26.3.1", "known_error": "In our tests on 28 metals, its plasma frequencies missed the measured ones by 13% in the median and were mostly too high, most of all in the magnets Fe and FeSn, at 1.7 and 2.6 times the measured."}, "notes": ["BoltzTraP2 interpolated the bands from 975 irreducible k-points. The sums over the Fermi surface are at 300 K, without spin–orbit coupling. The plasma frequency is Drude's, unscreened. All electrons are taken to have one mean free path λ, which isn't calculated. Correlations that make electrons heavier are left out.", "These are the figures of the magnetic order that is given, and can change much with that order.", "The remaining notes are on the crystal's structure and ground state.", "r²SCAN can give a metal moments that are too large, or that the real one lacks, and can choose the wrong order."], "values": {"plasma_frequency_eV": 2.52, "rms_fermi_velocity_1e5_m_per_s": 3.99, "resistivity_times_mean_free_path_1e-16_ohm_m2": 32.9, "lowest_plasma_frequency_eV": 1.71, "highest_plasma_frequency_eV": 2.84, "resistivity_times_mean_free_path_along_best_axis_1e-16_ohm_m2": 25.9, "resistivity_times_mean_free_path_along_worst_axis_1e-16_ohm_m2": 70.9, "spin_polarisation_of_current_percent": 69}, "structure": {"cell": {"a": 4.073, "c": 15.552}, "sites": [["Gd", "4e", 0, 0, 0.1753], ["Ti", "4c", 0, 0.5, 0], ["Ge", "4e", 0, 0, 0.38]], "relaxed_in": "r²SCAN", "starting_structure": "a measured one from the Crystallography Open Database"}, "ground_state": {"method": "r²SCAN", "program": "dft", "energy_above_hull_meV_per_atom": 0, "magnetic_order": "ferromagnetic"}, "notes_on_the_results": {"notes": ["The plasma frequency is 2.84 eV in the ab plane and 1.71 along c, with a root mean square of 2.52.", "The resistivity times λ is 25.9 × 10⁻¹⁶ Ω m² in the ab plane and 70.9 along c, with a harmonic mean of 32.9.", "The mean plasma frequency is 2.32 eV for the majority spin and 1.00 eV for the minority spin, which add in squares. In these sums the two spins have 0.22 and 0.11 states per eV and atom, with root-mean-square velocities of 4.46 and 2.76 × 10⁵ m/s. With one relaxation time, the current's spin polarisation is 69%, in favour of the majority spin."]}, "run_times": {"this_property": ["r²SCAN single point with band energies, 8 runs (6 atoms, 800 k-points, spin-polarised): from 13 s (bands at 60 k-points) to 25 s (bands at 487 k-points) on 16 vCPUs (AMD EPYC), summing to 2.7 min.", "BoltzTraP2, band interpolation and Boltzmann transport, 4 runs (6 atoms, 10 bands): from 4 s (60 irreducible k-points) to 10 s (975 irreducible k-points) on 4 vCPUs (AMD EPYC), summing to 22 s.", "Together these used 44 vCPU-minutes."]}}